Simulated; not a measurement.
{"formula": "BaAg3In4", "space_group": "P4/mmm", "property": "orbital make-up of the electronic states", "method": {"name": "r²SCAN, with Löwdin's projections of the states", "program": "our DFT code", "known_error": "In our tests on 61 crystals, our DFT code and VASP agreed within 0.05 eV on a centre and 1 point on a share nine times in ten, but another choice of orbitals often changes a share by 10 to 60% of itself, and typically moves a centre by 0.1 eV, or by 0.3 for an early metal's d and 0.7 for a metal's p."}, "notes": ["Our DFT code projects the states on free atoms' orbitals, made orthogonal by Löwdin's method, and our own script averages over energy, so counts and shares are approximate.", "A shell's centre is the mean energy of the middle 80% of its filled states, over all its element's atoms, and its marks are the means around their 10% and 90% points. Its count includes its share of the bonds, so a formally empty shell has one too.", "Energies are from the Fermi level, and states are counted down to −12 eV, or −17 for Ba 5p, In 5s and In 5p. A shell may have gaps between its marks, so its centre is a mean and needn't be a level. Weight in a distant band can pull a mark far out, and the centre too.", "Densities of states are of both spins, and are converged to about 5%, except beside narrow peaks and in dips. Those at the Fermi level are averaged over about 0.1 eV, so beside a steep edge they take in its tail.", "The rest of the states lies in shells that aren't named, such as most elements' outer s, or in no orbital, as between the atoms. Most metals' empty p shells aren't projected on, so their neighbours' counts and shares take in part of that weight.", "The empty d shell of Ba is projected on for the shares, and not for the counts.", "The d shell of Ba is wide enough to take in part of the neighbours' states, so its weight at the Fermi level can be too high.", "These states are calculated without spin–orbit coupling, which would split Ba 5p and In 5p."], "values": {"filled_shells": {"Ba 5p": {"electrons_per_atom": 6.0, "centre_eV": -13.86, "lower_mark_eV": -13.9, "upper_mark_eV": -13.7}, "Ag 4d": {"electrons_per_atom": 9.8, "centre_eV": -5.13, "lower_mark_eV": -5.9, "upper_mark_eV": -4.2}, "In 5s": {"electrons_per_atom": 1.3, "centre_eV": -5.24, "lower_mark_eV": -8.0, "upper_mark_eV": -1.3}, "In 5p": {"electrons_per_atom": 2.2, "centre_eV": -2.85, "lower_mark_eV": -6.8, "upper_mark_eV": -0.4}}, "states_at_the_fermi_level_per_eV_per_atom": 0.44, "mean_states_per_eV_per_atom_in_ranges_from_the_fermi_level": {"−1.5 to 0 eV": 0.44, "−0.3 to 0 eV": 0.44, "0 to 0.3 eV": 0.44, "0 to 1.5 eV": 0.36}, "shares_at_the_fermi_level_percent": {"In 5p": 56, "Ba 5d": 16, "In 5s": 8, "Ag 4d": 4, "the rest": 15}, "states_at_the_fermi_level_per_eV_per_atom_of_its_element": {"Ba 5d": 0.58, "Ag 4d": 0.052, "In 5s": 0.073, "In 5p": 0.49}}, "structure": {"cell": {"a": 4.721, "c": 9.255}, "sites": [["Ba", "1a", 0, 0, 0], ["Ag", "1b", 0, 0, 0.5], ["Ag", "2h", 0.5, 0.5, 0.1496], ["In", "4i", 0, 0.5, 0.3263]], "relaxed_in": "r²SCAN", "starting_structure": "a calculated one from the Alexandria database"}, "ground_state": {"method": "r²SCAN", "program": "our DFT code", "energy_above_hull_meV_per_atom": 62, "magnetic_order": "none"}, "notes_on_the_results": {"notes": ["Within 1.5 eV of the Fermi level the density of states, per eV and atom and averaged over about 0.1 eV, is highest (0.52) at −1.00 eV. Within 1.5 eV of the Fermi level it is lowest (0.23) at +1.40 eV."]}, "run_times": {"this_property": ["Our DFT code, r²SCAN single point with density of states, 2 runs (8 atoms, 256 k-points, 1,372-point k-mesh for the density of states): 14 to 17 s each on 16 vCPUs (AMD EPYC).", "Of these, the runs added for the analysis of the shells (methods run: r²SCAN) used 3.7 vCPU-minutes.", "Of these, the runs added for the analysis of the Fermi level (methods run: r²SCAN) used 4.5 vCPU-minutes.", "A calculation may also rest on runs that weren't added for it."]}}